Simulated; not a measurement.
{"formula": "Rb3YAc2O6", "space_group": "C2/m", "property": "effective masses", "method": {"name": "r²SCAN without spin–orbit coupling or phonons, as the bare bands' conductivity masses, averaged over each edge's carriers at 300 K", "program": "The DFT code and BoltzTraP2 26.3.1"}, "notes": ["A carrier's mass is the harmonic mean over directions.", "The distance to the next band is the least at one k-point, among the states within 0.1 eV of the edge.", "Spin–orbit coupling on its heavy atoms can change the masses markedly.", "Coordinates of k are in the reciprocal axes of the conventional cell.", "The remaining notes are on the crystal's structure and ground state.", "The gap in r²SCAN is typically 20 to 30% too narrow, by our tests.", "With spin–orbit coupling a gap in r²SCAN is usually too narrow, so it needn't be nearer the real one than the gap without."], "caution": "Some of these results are doubtful; see the notes after them.", "structure": {"cell": {"a": 6.478, "b": 11.225, "c": 6.904, "beta": 108.12}, "sites": [["Rb", "2a", 0, 0, 0], ["Rb", "4g", 0, 0.3386, 0], ["Y", "2d", 0, 0.5, 0.5], ["Ac", "4h", 0, 0.1669, 0.5], ["O", "4i", 0.2498, 0, 0.6825], ["O", "8j", 0.2159, 0.3448, 0.6828]], "relaxed_in": "r²SCAN", "starting_structure": "a calculated one from the Alexandria database"}, "values": {"electron_mass_mₑ": 0.47, "electron_masses_by_direction_mₑ": {"at 7° from the normal to the bc plane": 0.44, "along b": 0.46, "at 7° from c": 0.5}, "electron_density_of_states_mass_mₑ": 0.47, "effective_density_of_conduction_states_at_300_K_per_cm3": 8.2e+18, "conduction_bottom_at": "Γ", "distance_to_the_next_conduction_band_eV": 1.08, "hole_mass_mₑ": 3.2, "hole_masses_by_direction_mₑ": {"at 11° from a": 2.0, "along b": 3.1, "at 11° from the normal to the ab plane": 8.9}, "hole_density_of_states_mass_mₑ": 11, "effective_density_of_valence_states_at_300_K_per_cm3": 9.1e+20, "valence_top_at": "near k = (0.42, 0, 0.32)", "distance_to_the_next_valence_band_eV": 0.0}, "ground_state": {"method": "r²SCAN", "program": "dft", "energy_above_hull_meV_per_atom": 17, "magnetic_order": "none"}, "notes_on_the_results": {"notes": ["The valence band comes within 0.02 eV of its top at Γ too."], "on_the_method": {"known_error": "We have no test on bands as narrow as its holes', whose masses depend strongly on the functional, and whose real carriers often hop as small polarons, while in our tests the electrons' masses of 12 semiconductors were 8% off HSE06's."}}, "run_times": {"this_property": ["r²SCAN single point with band energies, 5 runs (12 atoms, 36 k-points): from 8 s (bands at 75 k-points) to 29 s (bands at 320 k-points) on 16 vCPUs (Intel Xeon), summing to 1.8 min.", "r²SCAN single point with band energies, 2 runs (12 atoms, 36 k-points): 11 s (bands at 1 k-point) and 18 s (bands at 14 k-points) on 4 vCPUs (Intel Xeon).", "BoltzTraP2, band interpolation and Boltzmann transport (12 atoms, 7 bands, 609 irreducible k-points): 27 s on 4 vCPUs (AMD EPYC).", "Together these used 32 vCPU-minutes."]}}